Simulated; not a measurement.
{"formula": "Co3RhIr4", "space_group": "Pmma", "property": "Mössbauer parameters", "of": {"nucleus": "193Ir"}, "method": {"name": "r²SCAN", "program": "dft", "known_error": "These runs use the DFT code's usual PAW data, as the ground state did."}, "notes": ["The hyperfine field rests on the calculated magnetic order, leaves out its orbital and dipolar parts, which can be as large, and isn't given as a value. It has hardly been tested at this nucleus, and may be several times off.", "Spin–orbit coupling is left out, which can move the gradients at and beside Ir. In our tests it moved some heavy elements' by next to nothing, and Bi's in Bi₂Se₃ by over half.", "The gradients are those of the magnetic state, whose order, uneven filling of the orbitals or slight distortion can give a site a gradient or an asymmetry that the structure's symmetry forbids.", "The remaining notes are on the crystal's structure and ground state.", "r²SCAN puts the magnetic metals Cr, Fe and Co too low in energy beside many of their compounds, so one that has been made can seem unstable, most of all where that element is among its competing phases.", "r²SCAN can give a metal moments that are too large, or that the real one lacks, and can choose the wrong order."], "caution": "The crystal's structure or ground state is in some doubt; see the notes after the results.", "values": {"sites": {"Ir1": {"isomer_shift_mm_per_s": 0.51, "quadrupole_splitting_mm_per_s": 1.41, "Vzz_1e21_V_per_m2": 8.61, "asymmetry": 0.6, "Vzz_axis": "at 40° to its shortest bond (to Co)", "contact_hyperfine_field_T": null}, "Ir2": {"isomer_shift_mm_per_s": 0.61, "quadrupole_splitting_mm_per_s": -0.4, "Vzz_1e21_V_per_m2": -2.41, "asymmetry": 0.72, "Vzz_axis": "at 88° to its shortest bond (to Co)", "contact_hyperfine_field_T": null}}, "mean_isomer_shift_mm_per_s": 0.56}, "structure": {"cell": {"a": 8.565, "b": 5.392, "c": 4.532}, "sites": [["Co", "2a", 0, 0, 0], ["Co", "2e", 0.25, 0, 0.3382], ["Co", "2f", 0.25, 0.5, 0.3413], ["Rh", "2b", 0, 0.5, 0], ["Ir", "4h", 0, 0.2492, 0.5], ["Ir", "4k", 0.25, 0.2417, 0.847]], "relaxed_in": "r²SCAN", "starting_structure": "a calculated one from the Alexandria database"}, "ground_state": {"method": "r²SCAN", "program": "dft", "energy_above_hull_meV_per_atom": 63, "magnetic_order": "antiferromagnetic", "kind_of_order_is_decided_in_this_method": false}, "notes_on_the_results": {"notes": ["The parameters are for atoms at rest. Velocities are for the γ ray of 73 keV. The splitting has the sign of eQVzz, for the ground level's tabulated quadrupole moment Q of +751 mb (Stone, IAEA, INDC(NDS)-0833, 2021). A site's number counts its element's sites in the structure's order.", "At Ir1 the calculation gives a contact hyperfine field of zero.", "At Ir2 the calculation gives a contact hyperfine field of size 28.2 T.", "By Löwdin's projections in the DFT code, Ir1's d orbitals hold 7.97 electrons, and dxy + dx²−y² − (dxz + dyz)/2 − dz² is −0.04, with z along the axis of Vzz; Ir2's d orbitals hold 7.98 electrons, and dxy + dx²−y² − (dxz + dyz)/2 − dz² is +0.01, with z along the axis of Vzz. These counts move charge from anions to cations, so they compare only between sites with like neighbours, and to about 0.03 electron. A positive imbalance makes Vzz more positive, but uneven p orbitals, which aren't counted, often outweigh it.", "The isomer shift is against Ir metal, from the density at the nucleus by a straight line that is fitted to the measured shifts of 7 sites. So few sites make the known error itself unsure, and five of them are complex ions, which we calculated in salts of our own choice.", "The remaining notes are on the crystal's structure and ground state.", "The magnetic order is undecided, since the lowest states are too close to rank with confidence."]}, "run_times": {"this_property": ["r²SCAN single point with electric field gradients (32 atoms, 250 k-points, spin-polarised): 3.2 min on 16 vCPUs (Intel Xeon).", "r²SCAN single point with electric field gradients on a coarser k-mesh as a check (32 atoms, 128 k-points, spin-polarised): 3.8 min on 16 vCPUs (Intel Xeon).", "r²SCAN single point (32 atoms, 224 k-points, spin-polarised): 4.2 min on 16 vCPUs (Intel Xeon).", "Together these used 3.0 vCPU-hours."]}}